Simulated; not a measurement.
{"formula": "Ta4AuC2P", "space_group": "P-6m2", "property": "Bader charges", "method": {"name": "r²SCAN, with Bader's analysis of the density", "program": "our DFT code", "known_error": "In our tests on over 100 crystals, our DFT code's and VASP's mean charges of an element differed by 0.01 e in the median, and by about 0.3 e at most, in perchlorates, where our DFT code's match a calculation with all the electrons."}, "notes": ["A Bader charge is not an oxidation state: in a salt it's usually smaller, and in an alloy it also counts how the atoms share the space.", "Our own script averages the atoms' charges, and gives any maximum of the density on a bond between two like atoms of a non-metal or metalloid to those atoms.", "Electrons between the atoms, as in an electride, count as an atom's unless the density has a maximum there.", "The values leave out spin–orbit coupling."], "values": {"mean_charges_e": {"Ta": 1.66, "Au": -1.18, "C": -2.04, "P": -1.37}, "mean_basin_volumes_Å3": {"Ta": 12.4, "Au": 23.0, "C": 11.5, "P": 17.6}}, "structure": {"cell": {"a": 3.235, "c": 12.474}, "sites": [["Ta", "2g", 0, 0, 0.362], ["Ta", "2h", "1/3", "2/3", 0.1757], ["Au", "1a", 0, 0, 0], ["C", "2i", "2/3", "1/3", 0.2641], ["P", "1d", "1/3", "2/3", 0.5]], "relaxed_in": "r²SCAN", "starting_structure": "a calculated one from the Open Quantum Materials Database"}, "ground_state": {"method": "r²SCAN", "program": "our DFT code", "energy_above_hull_meV_per_atom": 36, "magnetic_order": "none"}, "run_times": {"this_property": ["Our DFT code, r²SCAN single point with Bader charges (8 atoms, 900 k-points): 28 s on 4 vCPUs (AMD EPYC)."]}}